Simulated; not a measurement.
{"formula": "SrNiCo2F8", "space_group": "P2/m", "property": "relaxed structure and formation energy", "method": {"name": "r²SCAN+U (U = 2.4 eV on Ni and 2.3 eV on Co)", "program": "dft", "known_error": "On oxides and halides with a U in our tests, it missed measured formation enthalpies by 0.03 eV per atom and volumes by 1% on average. Its competing phases and elements may have used any of our builds. Put on one zero, their energies agreed within 0.13 meV per atom in nine of ten, but about one magnetic run in fifty ended in another state."}, "notes": ["A learned potential took the relaxation's first steps, and DFT finished it. No distortion of lower symmetry was looked for, except any that an order of spins or orbitals brings, so the crystal may be unstable against one.", "The hull is built from a list of measured and predicted phases of these elements, in the same method. Most of those were relaxed by a learned potential and then loosely by DFT, which in a few left the potential's cell as it was.", "The energies of the metals with a U, and of O₂, F₂ and Cl₂, each have a shift that is fitted to measured formation enthalpies.", "In our tests on fluorides of Cr and Co, the method favoured the metal's higher valence by about 0.2 eV per metal atom, which bears on the energy above the hull.", "A label such as F1 counts that element's sites, in the structure's order.", "The formation energy is relative to fcc Sr (ferromagnetic in r²SCAN, unlike the real metal; the moments lower that metal by about 8 meV per Sr atom), Ni's fitted energy, Co's fitted energy and F₂'s fitted energy.", "Our list of phases has no other structure of this formula, so none was compared.", "Its gap is called direct or indirect in the zone of the magnetic cell, which is twice as large as the crystal's primitive cell and folds its bands.", "In our tests on five chlorides and bromides, the gap in r²SCAN with a U was up to 1.5 eV too narrow. We have tested no fluoride, whose gap may be several eV too narrow.", "r²SCAN+U can choose the wrong magnetic order, or give one to a crystal that really has none."], "caution": "Some of these results are doubtful; see the notes after them.", "values": {"formation_energy_eV_per_atom": -2.747, "energy_above_hull_meV_per_atom": 75, "band_gap_eV": 4.0, "gap_is_direct": true, "least_direct_gap_eV": 4.0, "density_g_per_cm3": 4.4, "volume_Å3_per_atom": 13.09, "magnetic_order": "antiferromagnetic", "kind_of_order_is_decided_in_this_method": true, "net_moment_μB_per_formula_unit": 0.0, "dimensions_of_bonding": 3, "is_polar": false, "nearest_neighbours_Å": {"Co–F": 2.0, "Ni–F": 2.0, "Sr–F": 2.34}, "neighbours": {"Sr": "6 F (2 at 2.34 and 4 at 2.36 Å) [SrF₆ octahedron, angles 73 to 107°]", "Ni": "6 F (4 at 2.00 and 2 at 2.09 Å) [NiF₆ octahedron]", "Co": "6 F (2 at 2.00, 2 at 2.10 and 2 at 2.13 Å) [CoF₆ octahedron, angles 68 to 104°]", "F1": "2 Co at 2.13 Å (112° apart) and 1 Sr at 2.34 Å", "F2": "1 Ni at 2.09 Å and 2 Co at 2.10 Å", "F3": "1 Co at 2.00 Å, 1 Ni at 2.00 Å (Co–F–Ni 137°) and 1 Sr at 2.36 Å"}, "shortest_distances_of_other_pairs_Å": {"Co–Co": 3.13, "Sr–Ni": 3.33, "Ni–Co": 3.73, "Sr–Co": 3.82}, "lowest_mixture_of_other_formulas": [{"formula": "CoF2", "space_group": "P4_2/mnm", "share_of_atoms": 0.5, "formation_energy_eV_per_atom": -2.363, "structure_is_from": "the Materials Project"}, {"formula": "NiF2", "space_group": "P4_2/mnm", "share_of_atoms": 0.25, "formation_energy_eV_per_atom": -2.309, "structure_is_from": "the Materials Project"}, {"formula": "SrF2", "space_group": "Fm-3m", "share_of_atoms": 0.25, "formation_energy_eV_per_atom": -4.254, "structure_is_from": "the Materials Project"}], "energy_above_that_mixture_meV_per_atom": 75}, "structure": {"cell": {"a": 4.815, "b": 6.652, "c": 4.904, "beta": 91.54}, "sites": [["Sr", "1a", 0, 0, 0], ["Ni", "1b", 0, 0.5, 0], ["Co", "2l", 0.5, 0.265, 0.5], ["F", "2m", 0.3735, 0, 0.7046], ["F", "2n", 0.3181, 0.5, 0.7177], ["F", "4o", 0.1829, 0.2856, 0.229]], "relaxed_in": "r²SCAN+U (U = 2.4 eV on Ni and 2.3 eV on Co)", "before_relaxation": {"source": "a calculated one from the Alexandria database", "space_group": "P2/m", "cell": {"a": 4.91, "b": 6.715, "c": 4.964, "beta": 91.83}, "sites": [["Sr", "1a", 0, 0, 0], ["Ni", "1b", 0, 0.5, 0], ["Co", "2l", 0.5, 0.2649, 0.5], ["F", "2m", 0.3457, 0, 0.6825], ["F", "2n", 0.3059, 0.5, 0.7044], ["F", "4o", 0.1991, 0.2845, 0.2139]]}}, "notes_on_the_results": {"notes": ["Through its 6 F, Sr shares edges with 2 Ni, and corners with 8 Co. Through its 6 F, Ni shares edges with 2 Sr, and corners with 8 Co. Through its 6 F, Co shares edges with 2 Co, and corners with 4 Sr and 4 Ni.", "Occupations of the d shells' natural orbitals, out of 1 for each spin, with U = 2.3 eV on Co and 2.4 eV on Ni: Ni, majority 1.00 × 5 and minority 1.00 × 3, 0.10, 0.09; Co, majority 1.00 × 4, 0.99 and minority 1.00 × 2, 0.09, 0.07, 0.03.", "The electrons with a U may settle in several states, and this is the lowest that a search found in this cell."]}, "run_times": {"relaxation_and_ground_state": ["The learned potential PET-OMat, first guess at the structure, which DFT may not use (12 atoms): 11 s on 4 vCPUs (AMD EPYC).", "r²SCAN+U single point, 23 runs: from 7 s (12 atoms, 36 k-points, light settings) to 25 s (12 atoms, 60 k-points, spin-polarised) on 4 vCPUs (AMD EPYC), summing to 7.0 min.", "r²SCAN+U single point, 7 runs (spin-polarised): from 8 s (24 atoms, 20 k-points, light settings) to 25 s (24 atoms, 120 k-points) on 16 vCPUs, summing to 1.8 min.", "r²SCAN+U search for the lowest filling of the orbitals, 2 runs (spin-polarised, light settings): 39 s (24 atoms, 12 k-points) and 89 s (12 atoms, 20 k-points) on 4 vCPUs (AMD EPYC).", "r²SCAN+U relaxation (12 atoms, 60 k-points, spin-polarised, 8 steps): 21 s on 16 vCPUs (AMD EPYC).", "r²SCAN+U single point with band energies, 2 runs (24 atoms, 120 k-points, spin-polarised): 23 s (bands at 17 k-points) and 59 s (bands at 88 k-points) on 16 vCPUs (AMD EPYC).", "Together these used 94 vCPU-minutes."]}}